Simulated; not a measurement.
{"formula": "Ca4Pd", "space_group": "I4_1/amd", "property": "Bader charges", "method": {"name": "r²SCAN, with Bader's analysis of the density", "program": "our DFT code", "known_error": "In our tests on over 100 crystals, our DFT code's and VASP's mean charges of an element differed by 0.01 e in the median, and by about 0.3 e at most, in perchlorates, where our DFT code's match a calculation with all the electrons."}, "notes": ["A Bader charge is not an oxidation state: in a salt it's usually smaller, and in an alloy it also counts how the atoms share the space.", "Our own script averages the atoms' charges, and gives any maximum of the density on a bond between two like atoms of a non-metal or metalloid to those atoms.", "Electrons between the atoms, as in an electride, count as an atom's unless the density has a maximum there."], "values": {"mean_charges_e": {"Ca": 0.95, "Pd": -3.16}, "mean_basin_volumes_Å3": {"Ca": 25.5, "Pd": 62.4}, "electrons_outside_the_atoms_per_formula_unit": 0.63}, "structure": {"origin_choice": 2, "cell": {"a": 9.227, "c": 8.317}, "sites": [["Ca", "16h", 0, 0.0506, 0.2027], ["Pd", "4a", 0, 0.75, 0.125]], "relaxed_in": "r²SCAN", "starting_structure": "a calculated one, made by putting other elements into a structure from the Materials Project or the Crystallography Open Database and relaxing it with the learned potential PET-OMat"}, "ground_state": {"method": "r²SCAN", "program": "our DFT code", "energy_above_hull_meV_per_atom": 21, "magnetic_order": "none"}, "notes_on_the_results": {"notes": ["The density has maxima away from the nuclei, whose 0.63 electrons per formula unit belong to no atom.", "The basins leave out 7% of the cell, where the density is under 0.001 electrons per bohr³ or belongs to no atom."]}, "run_times": {"this_property": ["Our DFT code, r²SCAN single point with Bader charges (10 atoms, 256 k-points): 21 s on 4 vCPUs (AMD EPYC)."]}}